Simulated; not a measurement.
{"formula": "Sr2TbPaS6", "space_group": "P2_1/c", "property": "effective masses", "method": {"name": "r²SCAN+rVV10 without spin–orbit coupling or phonons, as the bare bands' conductivity masses, averaged over each edge's carriers at 300 K", "program": "Our DFT code and BoltzTraP2 26.3.1"}, "notes": ["A carrier's mass is the harmonic mean over directions.", "The distance to the next band is the least at one k-point, among the states within 0.1 eV of the edge.", "A density-of-states mass gives the effective density of states at 300 K, and can lie under the conductivity mass where a band isn't parabolic.", "Real 4f levels, which are left out, can lie within the gap, and then take the place of a band edge.", "Values are capped at 50 mₑ. A heavier mass is only rough, and the interpolation's noise can make it far too light.", "In reality an actinide's 5f bands are much changed by spin–orbit coupling and by correlation, which are left out, so the figures for any edge that is made of them are only a rough guide.", "Coordinates of k are in the reciprocal axes of the conventional cell.", "The remaining notes are on the crystal's structure and ground state.", "Few compounds of Pa have been made, so a missing competing phase is likelier than usual.", "Tb is calculated as trivalent, with its 4f electrons held in the core, so their moment and levels are left out. Its PAW file is pslibrary's, regenerated with an added f projector that was set by agreement with VASP.", "The gap in r²SCAN+rVV10 is usually too narrow, but the 4f levels that are left out, above all Pr's and Tb's, can really lie inside a wide gap, and make the real one narrower still.", "With spin–orbit coupling a gap in r²SCAN+rVV10 is usually too narrow, so it needn't be nearer the real one than the gap without.", "The ground state's values with spin–orbit coupling are our DFT code's without it, plus the changes that VASP finds in r²SCAN, since our DFT code can't add it with our PAW files that hold 4f electrons in the core."], "caution": "Some of these results are doubtful; see the notes after them.", "structure": {"cell": {"a": 6.908, "b": 7.433, "c": 12.204, "beta": 124.16}, "sites": [["Sr", "4e", 0.2211, 0.0822, 0.749], ["Tb", "2a", 0, 0, 0], ["Pa", "2d", 0.5, 0, 0.5], ["S", "4e", 0.1317, 0.1888, 0.4403], ["S", "4e", 0.2558, 0.6981, 0.4375], ["S", "4e", 0.3725, 0.0385, 0.2539]], "relaxed_in": "r²SCAN+rVV10", "starting_structure": "a calculated one from the Alexandria database"}, "values": {"electron_mass_mₑ": "over 50", "electron_masses_by_direction_mₑ": {"along a": 38, "normal to the ab plane": "over 50", "along b": "over 50"}, "electron_density_of_states_mass_mₑ": 20, "effective_density_of_conduction_states_at_300_K_per_cm3": 2.3e+21, "conduction_bottom_at": "zone-boundary point k = (0.5, 0, 0)", "distance_to_the_next_conduction_band_eV": 0.0, "hole_mass_mₑ": 2.4, "hole_masses_by_direction_mₑ": {"at 4° from the normal to the ab plane": 1.1, "along b": 5.8, "at 4° from a": 6.6}, "hole_density_of_states_mass_mₑ": 6.0, "effective_density_of_valence_states_at_300_K_per_cm3": 3.7e+20, "valence_top_at": "zone-boundary point k = (0.5, 0, 0)", "distance_to_the_next_valence_band_eV": 0.0}, "ground_state": {"method": "r²SCAN+rVV10", "program": "our DFT code", "energy_above_hull_meV_per_atom": 0, "magnetic_order_without_4f_moments": "none"}, "notes_on_the_results": {"notes": ["Electrons, whose edge lies at the zone-boundary point k = (0.5, 0, 0): 38.2 mₑ along a, 120 normal to the ab plane and 180 along b, with a harmonic mean of 74. Their density-of-states mass, with all bands and valleys, is 20.4 mₑ. At the edge's own wavevector, the next band lies 0.01 eV higher. Among the states within 0.1 eV of the edge, that vertical distance falls to zero.", "The remaining notes are on the crystal's structure and ground state.", "The ground state's band edges weren't searched for again with spin–orbit coupling, so its gap with that may be too wide."], "on_the_method": {"known_error": "We have no test on bands as narrow as its electrons', whose masses depend strongly on the functional, and whose real carriers often hop as small polarons."}}, "run_times": {"this_property": ["Our DFT code, r²SCAN+rVV10 single point with band energies, 6 runs (20 atoms, 24 k-points): from 12 s (bands at 19 k-points) to 56 s (bands at 320 k-points) on 16 vCPUs (Intel Xeon), summing to 3.7 min.", "BoltzTraP2, band interpolation and Boltzmann transport (20 atoms, 20 bands, 508 irreducible k-points): 18 s on 4 vCPUs (AMD EPYC).", "Together these used 61 vCPU-minutes."]}}